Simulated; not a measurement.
{"material": "amorphous Al₀.₆Mg₀.₄O₁.₃ on Si", "family": "amorphous insulators on silicon, germanium and other cubic channels", "design": {"channel": "Si", "host": "Al", "guest": "Mg", "share": 0.4, "nitrogen": 0}, "what": "one cell of amorphous Al₀.₆Mg₀.₄O₁.₃", "formula": "Al34Mg23O74", "method": "Quenched from the melt with the learned potential PET-MAD, which also gave the vibrations, and relaxed with its cell in r²SCAN (our DFT code). The gap with vibrations is from one snapshot, so its difference from the gap at rest is noisy. A gap is at Γ. It passes over one filled level for every 20 anions, and up to as many empty ones that are spread over fewer than ten atoms. The optical permittivity is from r²SCAN in VASP.", "check_against_measurements": {"summary": "This method failed its check, against internal photoemission from one group on 12 channels and photoemission from seven groups on silicon. Between channels, a change in the insulator's conduction edge over the channel's valence edge was 0.68 eV off (root mean square), where 0.5 was allowed and predicting no change gives 0.70. A change of insulator was 0.69 eV off for electrons, against 0.64, and 0.87 for holes, against 0.92. Without silica, both were about twice as far off as predicting no change. Against internal photoemission, the conduction edges of insulators other than silica lay 0.5 eV too low on silicon, on average, and 0.5 eV too high on germanium. Barriers for holes were 0.7 eV too high on average, and Al₂O₃'s and HfO₂'s on silicon 0.9 to 2.3 eV too high. Nine of the alloy channels weren't compared, SiGe among them. The channel's gap, which the barrier for electrons subtracts, is unchecked, as are the density, the permittivity and the bonds.", "properties": {}}, "caveats": ["By our own rule, a cell is partly crystallised if its cations' strongest Bragg peak is over half a perfect crystal's. Glassy ones have 0.15 to 0.4 of it, and some lie between.", "The hybrid's gaps of these glasses can miss those of real films by about 2 eV either way. Silica's is 9.9 eV against a measured 8.9 (Afanas'ev and Stesmans, 2000)."], "quench_ps": 14.7, "partly_crystallised": false, "density_g_cm3": 2.907, "optical_permittivity_zz": 2.689, "gap_ev": {"r2scan": 4.156, "hse06": 5.212, "dielectric_dependent_pbe0": 7.155, "dielectric_dependent_pbe0_with_vibrations": 6.918}, "cations": {"Al": {"anions_around": 4.235, "median_bond_angstrom": 1.786}, "Mg": {"anions_around": 4.783, "median_bond_angstrom": 2.053}}, "largest_force_left_ev_angstrom": 0.015, "structure_from_learned_potential": {"lattice_angstrom": [[11.509, 0.0, 0.0], [0.0, 11.509, 0.0], [0.0, 0.0, 11.509]], "sites_fractional": [["O", 0.2744, 0.7804, 0.1319], ["O", 0.6089, 0.4184, 0.2018], ["Al", 0.0289, 0.6749, 0.7301], ["O", 0.7769, 0.5373, 0.968], ["O", 0.0125, 0.303, 0.7625], ["Al", 0.0994, 0.9431, 0.5905], ["O", 0.398, 0.3493, 0.5375], ["Mg", 0.7127, 0.6296, 0.5008], ["O", 0.4962, 0.1879, 0.3865], ["Al", 0.0427, 0.3322, 0.5155], ["O", 0.2399, 0.6092, 0.5388], ["Al", 0.0189, 0.2509, 0.913], ["O", 0.4331, 0.9423, 0.5212], ["Al", 0.1692, 0.9032, 0.8345], ["O", 0.4383, 0.9745, 0.9654], ["Al", 0.9183, 0.0407, 0.7589], ["O", 0.0598, 0.4413, 0.4099], ["Mg", 0.2619, 0.2199, 0.5616], ["Al", 0.7788, 0.8836, 0.063], ["O", 0.2918, 0.962, 0.7669], ["Al", 0.3819, 0.2137, 0.055], ["Al", 0.2027, 0.4161, 0.031], ["Al", 0.8792, 0.6539, 0.9499], ["Al", 0.7818, 0.1328, 0.2777], ["O", 0.7374, 0.6329, 0.2079], ["O", 0.8185, 0.7678, 0.4082], ["Al", 0.4905, 0.7126, 0.7671], ["O", 0.1437, 0.7505, 0.8129], ["O", 0.8994, 0.3697, 0.561], ["Mg", 0.1019, 0.7953, 0.0808], ["Al", 0.3069, 0.6901, 0.256], ["O", 0.3857, 0.4155, 0.2882], ["O", 0.344, 0.3634, 0.0678], ["O", 0.7691, 0.4963, 0.3976], ["O", 0.5762, 0.8133, 0.3807], ["O", 0.5758, 0.8384, 0.8024], ["O", 0.9885, 0.8119, 0.2206], ["O", 0.4406, 0.6288, 0.2072], ["Al", 0.8592, 0.7276, 0.2631], ["Al", 0.8807, 0.7998, 0.5437], ["Mg", 0.4124, 0.0687, 0.8257], ["Mg", 0.1001, 0.6205, 0.4378], ["O", 0.5045, 0.1891, 0.1433], ["Mg", 0.4917, 0.2595, 0.645], ["Mg", 0.6465, 0.2769, 0.1221], ["Mg", 0.4146, 0.4274, 0.8961], ["Al", 0.3974, 0.3074, 0.3909], ["O", 0.7883, 0.965, 0.7479], ["O", 0.7737, 0.389, 0.7705], ["O", 0.8978, 0.691, 0.8017], ["O", 0.0256, 0.1975, 0.4512], ["O", 0.7406, 0.766, 0.6102], ["O", 0.5459, 0.7686, 0.0417], ["Mg", 0.6319, 0.6273, 0.9752], ["Al", 0.963, 0.9595, 0.2204], ["Mg", 0.344, 0.9398, 0.0986], ["O", 0.1471, 0.9398, 0.9868], ["O", 0.4361, 0.2233, 0.9123], ["O", 0.9199, 0.1325, 0.8767], ["O", 0.6872, 0.2849, 0.9603], ["Mg", 0.7204, 0.9071, 0.3603], ["O", 0.7639, 0.2165, 0.4029], ["Mg", 0.3034, 0.4716, 0.6029], ["O", 0.7503, 0.842, 0.2052], ["Mg", 0.7521, 0.7973, 0.7829], ["Al", 0.3166, 0.7383, 0.5419], ["Mg", 0.8964, 0.0986, 0.4869], ["O", 0.2343, 0.5606, 0.99], ["Mg", 0.2073, 0.4169, 0.2982], ["Mg", 0.8115, 0.1056, 0.0032], ["O", 0.165, 0.3529, 0.6119], ["O", 0.8995, 0.9771, 0.0817], ["Al", 0.5634, 0.895, 0.9498], ["O", 0.8535, 0.1507, 0.6557], ["O", 0.1921, 0.5965, 0.2831], ["O", 0.2531, 0.253, 0.3829], ["O", 0.0952, 0.5442, 0.771], ["O", 0.9602, 0.6147, 0.3137], ["O", 0.9986, 0.6614, 0.0414], ["O", 0.8721, 0.0217, 0.3279], ["O", 0.3691, 0.6862, 0.8539], ["Mg", 0.15, 0.1187, 0.3682], ["O", 0.1926, 0.0574, 0.5353], ["Al", 0.9185, 0.4763, 0.3584], ["Al", 0.504, 0.096, 0.26], ["Al", 0.7928, 0.3953, 0.9248], ["Al", 0.7352, 0.4882, 0.2436], ["O", 0.3349, 0.7697, 0.3862], ["O", 0.7735, 0.7663, 0.9662], ["O", 0.6006, 0.6061, 0.8005], ["O", 0.9235, 0.3527, 0.976], ["O", 0.4528, 0.7285, 0.6186], ["Al", 0.1369, 0.0691, 0.0807], ["Al", 0.2315, 0.6108, 0.8414], ["O", 0.1108, 0.409, 0.1531], ["Al", 0.6424, 0.4768, 0.7303], ["O", 0.6519, 0.4954, 0.5846], ["O", 0.798, 0.2001, 0.1479], ["Al", 0.7044, 0.0816, 0.6729], ["O", 0.2206, 0.8503, 0.5855], ["O", 0.8706, 0.4141, 0.2268], ["O", 0.0516, 0.1861, 0.0508], ["Al", 0.8786, 0.303, 0.6954], ["Mg", 0.5967, 0.7381, 0.2104], ["O", 0.6761, 0.0099, 0.5326], ["O", 0.4968, 0.5215, 0.0167], ["Al", 0.1421, 0.3975, 0.7652], ["O", 0.1594, 0.3333, 0.9087], ["O", 0.4199, 0.9708, 0.259], ["Mg", 0.3906, 0.6723, 0.0283], ["O", 0.6827, 0.9827, 0.9986], ["O", 0.5401, 0.3681, 0.7773], ["O", 0.3765, 0.1353, 0.6578], ["Mg", 0.9614, 0.3091, 0.1337], ["O", 0.2829, 0.1073, 0.0926], ["Al", 0.633, 0.1416, 0.454], ["Mg", 0.0565, 0.5725, 0.1728], ["O", 0.099, 0.0304, 0.2272], ["Mg", 0.5821, 0.853, 0.5737], ["O", 0.5969, 0.121, 0.7775], ["Al", 0.4633, 0.4752, 0.1659], ["O", 0.2952, 0.4698, 0.7744], ["O", 0.6427, 0.2263, 0.5828], ["Al", 0.4391, 0.8811, 0.3815], ["Al", 0.3193, 0.9922, 0.6144], ["O", 0.9558, 0.9376, 0.5378], ["O", 0.0555, 0.9684, 0.7412], ["O", 0.6468, 0.0584, 0.3028], ["Mg", 0.7311, 0.3644, 0.5049], ["O", 0.9982, 0.7043, 0.5802], ["Al", 0.5795, 0.2438, 0.8628]]}, "structure_after_r2scan": {"lattice_angstrom": [[11.384, -0.079, -0.116], [-0.079, 11.474, -0.113], [-0.116, -0.113, 11.636]], "sites_fractional": [["O", 0.2731, 0.7805, 0.1327], ["O", 0.6058, 0.4147, 0.1982], ["Al", 0.0267, 0.673, 0.7307], ["O", 0.7774, 0.538, 0.9662], ["O", 0.0139, 0.3008, 0.7652], ["Al", 0.0983, 0.9411, 0.5915], ["O", 0.3985, 0.3503, 0.5385], ["Mg", 0.7112, 0.6254, 0.5014], ["O", 0.4965, 0.1903, 0.385], ["Al", 0.0407, 0.3332, 0.5146], ["O", 0.24, 0.6071, 0.5357], ["Al", 0.0215, 0.2508, 0.9138], ["O", 0.4332, 0.9447, 0.5209], ["Al", 0.1711, 0.9034, 0.8347], ["O", 0.4366, 0.9771, 0.9656], ["Al", 0.9188, 0.0396, 0.7578], ["O", 0.0572, 0.44, 0.4094], ["Mg", 0.2609, 0.2204, 0.5617], ["Al", 0.7783, 0.8812, 0.0659], ["O", 0.2922, 0.9623, 0.7644], ["Al", 0.3844, 0.2143, 0.0542], ["Al", 0.2051, 0.4176, 0.0326], ["Al", 0.8795, 0.655, 0.9479], ["Al", 0.7832, 0.1327, 0.2791], ["O", 0.7337, 0.6325, 0.2095], ["O", 0.8151, 0.7665, 0.4097], ["Al", 0.4899, 0.7138, 0.7663], ["O", 0.1444, 0.7502, 0.8129], ["O", 0.8996, 0.3704, 0.5651], ["Mg", 0.1005, 0.7978, 0.082], ["Al", 0.3054, 0.6907, 0.2544], ["O", 0.3867, 0.4166, 0.2909], ["O", 0.3478, 0.3651, 0.0728], ["O", 0.7675, 0.4936, 0.3962], ["O", 0.5733, 0.816, 0.3788], ["O", 0.5747, 0.8395, 0.8079], ["O", 0.9897, 0.8099, 0.2254], ["O", 0.4373, 0.6271, 0.205], ["Al", 0.8574, 0.7278, 0.2666], ["Al", 0.8773, 0.7989, 0.5457], ["Mg", 0.4156, 0.0685, 0.825], ["Mg", 0.0992, 0.6225, 0.4363], ["O", 0.508, 0.1865, 0.1416], ["Mg", 0.4936, 0.2603, 0.6436], ["Mg", 0.6514, 0.274, 0.1199], ["Mg", 0.4166, 0.428, 0.8937], ["Al", 0.3969, 0.3095, 0.3922], ["O", 0.786, 0.9644, 0.7446], ["O", 0.7755, 0.3893, 0.7715], ["O", 0.8961, 0.6915, 0.8019], ["O", 0.0233, 0.1973, 0.4506], ["O", 0.7368, 0.7646, 0.6094], ["O", 0.5447, 0.7714, 0.0445], ["Mg", 0.6321, 0.629, 0.9756], ["Al", 0.964, 0.9574, 0.2228], ["Mg", 0.3418, 0.9406, 0.0962], ["O", 0.1497, 0.94, 0.9861], ["O", 0.4376, 0.2263, 0.9134], ["O", 0.9224, 0.1293, 0.8773], ["O", 0.6889, 0.2876, 0.9608], ["Mg", 0.7209, 0.9081, 0.361], ["O", 0.7647, 0.2176, 0.4033], ["Mg", 0.3028, 0.4723, 0.604], ["O", 0.7514, 0.8427, 0.2068], ["Mg", 0.7492, 0.7972, 0.7831], ["Al", 0.3167, 0.7383, 0.5388], ["Mg", 0.8948, 0.0972, 0.4892], ["O", 0.2384, 0.5601, 0.9883], ["Mg", 0.2072, 0.419, 0.2991], ["Mg", 0.8205, 0.1002, 0.0053], ["O", 0.1634, 0.3529, 0.6128], ["O", 0.9056, 0.9709, 0.0823], ["Al", 0.5613, 0.8961, 0.9528], ["O", 0.8553, 0.15, 0.657], ["O", 0.1899, 0.5972, 0.2834], ["O", 0.251, 0.2536, 0.3837], ["O", 0.0935, 0.5426, 0.7712], ["O", 0.9587, 0.615, 0.3151], ["O", 0.0001, 0.6613, 0.0405], ["O", 0.874, 0.0219, 0.3281], ["O", 0.3706, 0.6867, 0.8539], ["Mg", 0.1472, 0.1177, 0.3698], ["O", 0.19, 0.0563, 0.536], ["Al", 0.917, 0.4761, 0.3554], ["Al", 0.5027, 0.0979, 0.2583], ["Al", 0.7953, 0.3958, 0.9246], ["Al", 0.7311, 0.4882, 0.2428], ["O", 0.3332, 0.7704, 0.3856], ["O", 0.7728, 0.7653, 0.9667], ["O", 0.6015, 0.6082, 0.799], ["O", 0.9271, 0.3535, 0.976], ["O", 0.4532, 0.7295, 0.6182], ["Al", 0.1355, 0.0697, 0.0812], ["Al", 0.2314, 0.6109, 0.842], ["O", 0.1121, 0.4114, 0.1514], ["Al", 0.6445, 0.478, 0.7304], ["O", 0.653, 0.4929, 0.5857], ["O", 0.8023, 0.1956, 0.1496], ["Al", 0.7043, 0.0824, 0.6711], ["O", 0.2199, 0.8493, 0.5818], ["O", 0.8677, 0.4161, 0.2225], ["O", 0.0512, 0.1869, 0.0515], ["Al", 0.8794, 0.3035, 0.6961], ["Mg", 0.5933, 0.7381, 0.2113], ["O", 0.6802, 0.0102, 0.5283], ["O", 0.4982, 0.5224, 0.0166], ["Al", 0.1437, 0.3961, 0.7661], ["O", 0.1645, 0.3325, 0.9094], ["O", 0.4159, 0.9726, 0.2592], ["Mg", 0.3906, 0.6702, 0.0288], ["O", 0.6848, 0.9822, 0.0022], ["O", 0.5414, 0.3689, 0.7772], ["O", 0.3758, 0.1373, 0.6588], ["Mg", 0.9616, 0.3095, 0.1328], ["O", 0.283, 0.1103, 0.0927], ["Al", 0.6334, 0.1411, 0.4525], ["Mg", 0.0528, 0.5741, 0.1731], ["O", 0.1013, 0.0305, 0.2258], ["Mg", 0.5822, 0.8511, 0.5668], ["O", 0.5976, 0.1226, 0.7753], ["Al", 0.4599, 0.4716, 0.1633], ["O", 0.2958, 0.4698, 0.7739], ["O", 0.6447, 0.2244, 0.5827], ["Al", 0.4362, 0.8852, 0.3805], ["Al", 0.3192, 0.9929, 0.6138], ["O", 0.9529, 0.9369, 0.5386], ["O", 0.0561, 0.9668, 0.741], ["O", 0.6459, 0.058, 0.3026], ["Mg", 0.7317, 0.3639, 0.5046], ["O", 0.9945, 0.7032, 0.5828], ["Al", 0.5808, 0.2458, 0.8614]]}, "run_times": ["r²SCAN and HSE06 on the channel's crystal in our DFT code (8 atoms): 26 s on 16 vCPUs (Intel Xeon).", "melt, quench and vibrations of the glass with PET-MAD, 6 runs (131 atoms): 1,795 to 3,274 s each on 4 vCPUs (AMD EPYC, Intel Xeon).", "r²SCAN relaxation of the glass in our DFT code, 6 runs (131 atoms): 74 to 202 s each on 16 vCPUs (AMD EPYC, Intel Xeon).", "levels of the glass in our DFT code, once with HSE06 and twice with dielectric-dependent PBE0, 6 runs (131 atoms): 227 to 406 s each on 16 vCPUs (AMD EPYC).", "melt and quench of the insulator on the channel with PET-MAD, 10 runs (242 atoms): 695 to 1,437 s each on 16 vCPUs (AMD EPYC, Intel Xeon).", "r²SCAN relaxation of the stack in our DFT code, 10 runs (242 atoms): 74 to 176 s each on 16 vCPUs (AMD EPYC)."]}